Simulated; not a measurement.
{"formula": "Na2TlBiI6", "space_group": "R3", "property": "electric field gradients and quadrupole couplings", "method": {"name": "r²SCAN+rVV10", "program": "dft", "known_error": "In our tests on 74 crystals, 83 quadrupole couplings of various elements lay typically 10% from the measured ones, and within 25% four times in five, though small ones can be far off."}, "notes": ["The gradients are for atoms at rest. Vzz is the tensor's principal value of largest size. A coupling is the size of eQVzz/h, for the isotope's tabulated quadrupole moment Q (Stone, IAEA, INDC(NDS)-0833, 2021, and for Bi arXiv:2503.19488). A site's number counts its element's sites in the structure's order. The gradients are calculated with harder PAW data than usual, which can change the gradients at elements other than Bi by about a tenth.", "Spin–orbit coupling is left out, which can move the gradients at and beside Tl, Bi and I. In our tests it moved some heavy elements' by next to nothing, and Bi's in Bi₂Se₃ by over half.", "The remaining notes are on the crystal's structure and ground state.", "Without spin–orbit coupling, the gap in r²SCAN+rVV10 of a compound of Pb, Bi or Po can be far wider than the real one, as it is in PbTe and Bi₂Te₃.", "With spin–orbit coupling a gap in r²SCAN+rVV10 is usually too narrow, so it needn't be nearer the real one than the gap without."], "values": {"sites": {"Na1": {"Vzz_1e21_V_per_m2": 0.071, "asymmetry": 0.0, "isotope": "23Na", "quadrupole_coupling_size_MHz": 0.179, "highest_NQR_line_MHz": 0.09}, "Na2": {"Vzz_1e21_V_per_m2": -0.019, "asymmetry": 0.0, "isotope": "23Na", "quadrupole_coupling_size_MHz": 0.049, "highest_NQR_line_MHz": 0.024}, "Tl": {"Vzz_1e21_V_per_m2": 2.04, "asymmetry": 0.0}, "Bi": {"Vzz_1e21_V_per_m2": -0.028, "asymmetry": 0.0, "Vzz_axis": "along c", "isotope": "209Bi", "quadrupole_coupling_size_MHz": 0.285, "highest_NQR_line_MHz": 0.047}, "I1": {"Vzz_1e21_V_per_m2": 35.8, "asymmetry": 0.32, "isotope": "127I", "quadrupole_coupling_size_MHz": 595, "highest_NQR_line_MHz": 175}, "I2": {"Vzz_1e21_V_per_m2": 35.1, "asymmetry": 0.27, "isotope": "127I", "quadrupole_coupling_size_MHz": 584, "highest_NQR_line_MHz": 173}}}, "structure": {"cell": {"a": 7.982, "c": 22.12}, "sites": [["Na", "3a", 0, 0, 0], ["Na", "3a", 0, 0, 0.4859], ["Tl", "3a", 0, 0, 0.1836], ["Bi", "3a", 0, 0, 0.6709], ["I", "9b", 0.0033, 0.3423, 0.4135], ["I", "9b", 0.0122, 0.6268, 0.2514]], "relaxed_in": "r²SCAN+rVV10", "starting_structure": "a calculated one from the Alexandria database"}, "ground_state": {"method": "r²SCAN+rVV10", "program": "dft", "energy_above_hull_meV_per_atom": 36, "magnetic_order": "none"}, "notes_on_the_results": {"notes": ["By Löwdin's projections, Bi's p orbital along the axis of Vzz holds 0.76 electrons, and the two across it 0.76 each on average. These counts move charge from anions to cations, so they compare only between sites with like neighbours, and to about 0.03 electron. In our tests an imbalance of under 0.2 electron followed the gradient poorly."]}, "run_times": {"this_property": ["r²SCAN+rVV10 single point with electric field gradients (10 atoms, 100 k-points, 800 eV cutoff): 4.1 min on 4 vCPUs (Intel Xeon).", "r²SCAN+rVV10 single point (10 atoms, 100 k-points): 77 s on 4 vCPUs (Intel Xeon).", "Together these used 21 vCPU-minutes."]}}